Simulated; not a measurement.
{"title": "The residual resistivity of Cu (fcc) with Nb on sites of Cu, 2.9 for each 100 of all its sites", "composition, at.%": {"Cu": 97.1, "Nb": 2.9}, "the perfect crystal": "Cu (fcc), Fm-3m (225)", "series": ["The residual resistivity of Cu (fcc) with Nb on sites of Cu", "The residual resistivity of Cu (fcc) with defects, about 3 for each 100 of all the crystal's sites", "The residual resistivity of metals with Nb on sites of the host, about 3 for each 100 of all the crystal's sites"], "method": "The Kubo–Greenwood formula, summed by our own script on the levels and velocities of plane-wave PAW DFT in VASP 6.6.1, in r²SCAN, PBEsol and LDA, all on structures that PBEsol relaxed at 400 eV on 2×2×2 k-points. Each method has one self-consistent run on each cell, on 8 other inequivalent k-points, at 400 eV, with a Gaussian smearing of 0.1 eV and the PBE PAW datasets Cu and Nb_pv. The runs have no spin, and no moments were tried. A periodic cell conducts perfectly by itself, so each one's conductivity, as a mean over directions, was summed with an added scattering rate η of 0.1 to 0.5 eV (a Lorentzian's half width), and fitted to 1/(ρ + aη) + cη. The result is the cells' mean ρ, and the extrapolation is our own. The atoms are at rest, so it leaves out phonons, as well as grain boundaries, surfaces, spin–orbit coupling and localisation beyond the cell.", "structures found by": "Three supercells of different shapes each had 208 Cu sites. In each, 6 random Cu atoms were replaced by Nb. Each cell was shaken and relaxed on the learned potential PET-MAD, and PBEsol then relaxed its atoms and its cell. The disorder is frozen in, and wasn't annealed. We didn't calculate whether the crystal would hold so much, or would hold it in this form, so a real film may instead have other defects, clusters or a second phase.", "our tests": "We compared about 680 of our results with about 3 defects for each 100 sites, in PBEsol, with the dilute limit by another method and program, which they needn't match exactly. In hosts with ample carriers, about 530 defects with no spin gave a median of 0.99 times that limit, with four fifths between 0.78 and 1.22 times, and all between 0.3 and 2.5. Another 70 weak scatterers, whose limit is under 5 µΩ·cm, gave 0.8 to 2.3 times, and 34 that were run with spin 0.2 to 1.9. In semimetals and other hosts with few carriers, 46 gave 0.1 to 3.3 times. That leaves out the cases that we call unresolved and ten whose guests lay in another place, and no larger amount was compared. The functionals share these errors, so their spread is no bound on them.", "lab check": "This method narrowly passed its lab check on crystals. r²SCAN (or PBEsol, for three with moments) was off by a factor of 1.32 on average, where our limit for passing is 1.35, against the measured residual resistivities of 21 crystals with 2 to 26% of vacancies or solutes. It gave 0.6 to 1.3 times the measured value, but 3.5 times for one nitride whose perfect crystal is unstable. It put in the right order all ten pairs that differ only in amount, and whose measured values differ by over 20%. None had interstitials or exchanged atoms, and none was of NiAl, TiN, Ru, Mo, Rh or Ir.", "results": {"r²SCAN": {"the residual resistivity, in µΩ·cm": 39.7, "the same from each cell alone, µΩ·cm": [51.2, 35.2, 32.6], "the same from η of 0.2 to 0.6 eV, µΩ·cm": 41.9, "the same for the perfect crystal, which should give zero, µΩ·cm": 0.0, "states at the Fermi level, per eV and atom": 0.33, "the perfect crystal's states there": 0.29}, "PBEsol": {"the residual resistivity, in µΩ·cm": 39.8, "the same from each cell alone, µΩ·cm": [51.4, 35.4, 32.7], "the same from η of 0.2 to 0.6 eV, µΩ·cm": 41.9, "the same for the perfect crystal, which should give zero, µΩ·cm": 0.0, "states at the Fermi level, per eV and atom": 0.35, "the perfect crystal's states there": 0.31}, "LDA": {"the residual resistivity, in µΩ·cm": 40.0, "the same from each cell alone, µΩ·cm": [51.6, 35.3, 33.0], "the same from η of 0.2 to 0.6 eV, µΩ·cm": 42.0, "the same for the perfect crystal, which should give zero, µΩ·cm": 0.0, "states at the Fermi level, per eV and atom": 0.35, "the perfect crystal's states there": 0.31}}, "the methods' range, as % of their mean": 1, "the resistivity over the number of defects for each 100 of all the sites, µΩ·cm": {"r²SCAN": 14, "PBEsol": 14, "LDA": 14}, "each element's rough share of the states at the Fermi level within the atoms' spheres, in r²SCAN, %": {"Cu": 85, "Nb": 15}, "the relaxed cells, in PBEsol": {"density, g/cm³": 9.27, "the perfect crystal's density, g/cm³": 9.37, "swelling over the perfect crystal with as many sites, % by volume (unsure by 0.5 points or more)": 2.4, "the largest principal strain of any cell against the perfect crystal, at equal volumes, % (unsure by up to 2 points)": 0.9, "rms move of the atoms from their sites, Å": 0.06, "shortest and typical distance from an atom of the first element to the nearest of the second, Å": {"Nb–Nb": [2.57, 3.97], "Nb–Cu": [2.54, 2.57], "Cu–Cu": [2.43, 2.49]}}, "the first cell": {"vectors, Å": [[3.574, -8.971, 8.955], [3.577, -7.186, -10.758], [12.545, 5.399, 0.003]], "atoms, Å": [["Cu", 16.15, -3.54, -8.9], ["Cu", 16.15, -5.41, -7.08], ["Cu", 16.11, -7.2, -5.35], ["Cu", 14.34, -10.77, -3.58], ["Cu", 16.13, -8.96, -3.57], ["Cu", 17.9, -7.15, -3.57], ["Cu", 14.37, -12.46, -1.75], ["Cu", 16.16, -10.71, -1.78], ["Cu", 17.92, -8.93, -1.77], ["Cu", 10.8, -5.35, -8.94], ["Cu", 12.54, -3.52, -8.94], ["Cu", 14.35, -1.77, -8.93], ["Cu", 9.0, -9.0, -7.12], ["Cu", 10.77, -7.19, -7.12], ["Cu", 12.5, -5.39, -7.1], ["Cu", 14.33, -3.56, -7.11], ["Cu", 8.94, -10.78, -5.38], ["Cu", 10.76, -8.99, -5.35], ["Cu", 12.54, -7.2, -5.34], ["Cu", 14.32, -5.39, -5.37], ["Cu", 16.11, -3.6, -5.34], ["Cu", 8.95, -12.55, -3.6], ["Cu", 10.71, -10.75, -3.58], ["Cu", 12.54, -8.98, -3.56], ["Cu", 14.33, -7.18, -3.57], ["Cu", 16.11, -5.38, -3.58], ["Cu", 8.86, -14.25, -1.79], ["Cu", 10.73, -12.56, -1.79], ["Cu", 12.53, -10.75, -1.78], ["Cu", 14.33, -8.97, -1.79], ["Cu", 16.12, -7.16, -1.79], ["Cu", 14.33, -10.7, 0.02], ["Cu", 16.13, -8.95, 0.01], ["Cu", 17.9, -7.13, 0.01], ["Cu", 5.29, -7.09, -8.88], ["Cu", 7.18, -5.3, -8.88], ["Cu", 8.98, -3.55, -8.93], ["Cu", 5.32, -9.0, -7.11], ["Cu", 7.17, -7.15, -7.16], ["Cu", 8.99, -5.36, -7.15], ["Cu", 10.76, -3.57, -7.16], ["Cu", 12.53, -1.77, -7.17], ["Cu", 14.32, 0.02, -7.14], ["Cu", 5.38, -10.8, -5.34], ["Cu", 7.16, -8.99, -5.41], ["Cu", 8.95, -7.19, -5.38], ["Cu", 10.72, -5.4, -5.35], ["Cu", 12.51, -3.6, -5.37], ["Cu", 14.3, -1.82, -5.39], ["Cu", 7.17, -10.77, -3.59], ["Cu", 8.93, -8.98, -3.6], ["Cu", 10.74, -7.19, -3.58], ["Cu", 12.53, -5.39, -3.58], ["Cu", 14.31, -3.58, -3.58], ["Cu", 7.12, -12.5, -1.79], ["Cu", 8.95, -10.77, -1.78], ["Cu", 10.74, -8.98, -1.8], ["Cu", 12.53, -7.18, -1.8], ["Cu", 14.32, -5.38, -1.8], ["Cu", 16.12, -3.58, -1.8], ["Cu", 7.12, -14.3, 0.04], ["Cu", 8.94, -12.53, 0.02], ["Cu", 10.74, -10.76, 0.0], ["Cu", 12.51, -8.95, -0.02], ["Cu", 14.32, -7.16, -0.02], ["Cu", 16.11, -5.35, -0.01], ["Cu", 12.55, -10.75, 1.78], ["Cu", 14.3, -8.94, 1.75], ["Cu", 16.11, -7.14, 1.75], ["Cu", 3.55, -7.17, -7.12], ["Cu", 5.38, -5.35, -7.15], ["Cu", 7.18, -3.56, -7.15], ["Cu", 5.38, -7.19, -5.39], ["Cu", 7.17, -5.38, -5.38], ["Cu", 8.97, -3.59, -5.38], ["Cu", 10.74, -1.79, -5.39], ["Cu", 12.47, 0.02, -5.43], ["Cu", 5.39, -9.0, -3.6], ["Cu", 7.16, -7.2, -3.61], ["Cu", 8.93, -5.42, -3.59], ["Cu", 10.71, -3.64, -3.59], ["Cu", 12.46, -1.85, -3.59], ["Cu", 5.35, -10.75, -1.79], ["Cu", 7.16, -8.98, -1.8], ["Cu", 8.97, -7.21, -1.8], ["Cu", 10.73, -5.4, -1.8], ["Cu", 12.52, -3.62, -1.79], ["Cu", 14.31, -1.85, -1.77], ["Cu", 7.16, -10.75, 0.01], ["Cu", 8.96, -8.98, 0.0], ["Cu", 10.74, -7.18, 0.0], ["Cu", 12.52, -5.38, -0.02], ["Cu", 14.32, -3.6, 0.0], ["Cu", 7.15, -12.52, 1.8], ["Cu", 8.95, -10.75, 1.8], ["Cu", 10.75, -8.96, 1.79], ["Cu", 12.53, -7.16, 1.77], ["Cu", 14.31, -5.36, 1.76], ["Cu", 16.13, -3.57, 1.77], ["Cu", 12.56, -8.95, 3.54], ["Cu", 14.33, -7.14, 3.53], ["Cu", 16.08, -5.34, 3.53], ["Cu", 3.61, -5.39, -5.42], ["Cu", 5.39, -3.58, -5.39], ["Cu", 7.21, -1.79, -5.41], ["Cu", 3.61, -7.23, -3.6], ["Cu", 5.38, -5.41, -3.62], ["Cu", 7.19, -3.61, -3.61], ["Cu", 8.97, -1.81, -3.62], ["Cu", 10.74, 0.0, -3.6], ["Cu", 12.45, 1.84, -3.61], ["Cu", 5.39, -7.2, -1.81], ["Cu", 7.19, -5.45, -1.81], ["Cu", 8.94, -3.62, -1.81], ["Cu", 10.71, -1.86, -1.81], ["Cu", 12.44, -0.04, -1.77], ["Cu", 5.37, -8.96, -0.02], ["Cu", 7.18, -7.2, 0.0], ["Cu", 8.97, -5.42, -0.01], ["Cu", 10.71, -3.6, -0.01], ["Cu", 12.51, -1.83, -0.02], ["Cu", 14.3, -0.05, -0.03], ["Cu", 5.37, -10.73, 1.77], ["Cu", 7.17, -8.97, 1.8], ["Cu", 8.98, -7.2, 1.8], ["Cu", 10.74, -5.37, 1.78], ["Cu", 12.52, -3.57, 1.77], ["Cu", 14.34, -1.82, 1.77], ["Cu", 7.16, -10.74, 3.6], ["Cu", 8.96, -8.96, 3.58], ["Cu", 10.77, -7.15, 3.58], ["Cu", 12.54, -5.34, 3.54], ["Cu", 14.32, -3.56, 3.55], ["Cu", 12.61, -7.14, 5.3], ["Cu", 14.31, -5.31, 5.34], ["Cu", 16.09, -3.55, 5.34], ["Cu", 17.88, -7.12, 3.52], ["Cu", 3.62, -3.61, -3.65], ["Cu", 5.44, -1.8, -3.64], ["Cu", 7.23, -0.01, -3.67], ["Cu", 3.63, -5.42, -1.8], ["Cu", 5.46, -3.67, -1.82], ["Cu", 7.19, -1.8, -1.84], ["Cu", 8.98, -0.04, -1.81], ["Cu", 10.71, 1.82, -1.78], ["Cu", 12.51, 3.62, -1.83], ["Cu", 3.58, -7.19, -0.02], ["Cu", 5.42, -5.43, 0.01], ["Cu", 7.21, -3.65, -0.01], ["Cu", 8.91, -1.82, -0.01], ["Cu", 10.69, -0.06, -0.02], ["Cu", 12.51, 1.76, -0.04], ["Cu", 5.36, -7.19, 1.78], ["Cu", 7.21, -5.42, 1.79], ["Cu", 8.95, -3.6, 1.79], ["Cu", 10.71, -1.79, 1.78], ["Cu", 12.54, -0.11, 1.79], ["Cu", 5.36, -8.96, 3.57], ["Cu", 7.14, -7.16, 3.55], ["Cu", 8.97, -5.36, 3.56], ["Cu", 10.75, -3.54, 3.55], ["Cu", 12.54, -1.8, 3.59], ["Cu", 14.32, -0.02, 3.6], ["Cu", 5.29, -10.78, 5.31], ["Cu", 7.14, -8.94, 5.36], ["Cu", 8.93, -7.13, 5.29], ["Cu", 10.77, -5.28, 5.3], ["Cu", 12.55, -3.54, 5.37], ["Cu", 14.33, -1.77, 5.37], ["Cu", 12.61, -5.28, 7.16], ["Cu", 14.37, -3.5, 7.16], ["Cu", 1.7, -3.62, -1.78], ["Cu", 5.45, 0.01, -1.89], ["Cu", 3.57, -3.75, 0.01], ["Cu", 5.51, -1.88, -0.01], ["Cu", 7.15, 0.0, 0.01], ["Cu", 8.97, 1.82, 0.01], ["Cu", 10.8, 3.66, -0.01], ["Cu", 3.56, -5.43, 1.81], ["Cu", 5.43, -3.69, 1.8], ["Cu", 7.16, -1.84, 1.83], ["Cu", 8.9, -0.04, 1.82], ["Cu", 3.57, -7.18, 3.57], ["Cu", 5.37, -5.4, 3.58], ["Cu", 7.17, -3.6, 3.59], ["Cu", 8.94, -1.81, 3.61], ["Cu", 10.74, -0.06, 3.65], ["Cu", 5.35, -7.15, 5.35], ["Cu", 7.16, -5.35, 5.34], ["Cu", 8.95, -3.57, 5.37], ["Cu", 10.74, -1.81, 5.42], ["Cu", 5.27, -8.9, 7.1], ["Cu", 7.18, -7.1, 7.09], ["Cu", 8.92, -5.29, 7.16], ["Cu", 1.62, -1.83, 0.01], ["Cu", 5.45, 1.92, 0.05], ["Cu", 1.69, -3.68, 1.8], ["Cu", 5.49, 0.05, 1.88], ["Cu", 3.56, -3.66, 3.61], ["Cu", 3.57, -5.4, 5.39], ["Cu", 3.56, -7.12, 7.17], ["Cu", 7.16, -16.1, -1.78], ["Nb", 14.29, 0.0, -3.59], ["Nb", 10.77, -7.09, 7.1], ["Nb", 3.55, -1.84, -1.75], ["Nb", 10.78, 1.78, 1.84], ["Nb", 3.6, 0.09, 0.01], ["Nb", 3.58, -1.83, 1.76]]}, "run_times": ["relaxations with the learned potential PET-MAD, and not DFT, 4 runs (208 atoms): 19 to 42 s each on 4 vCPUs (AMD EPYC, Intel Xeon).", "PBEsol relaxation, in VASP, 4 runs (208 atoms): 903 to 4,337 s each on 32 vCPUs (AMD EPYC, Intel Xeon).", "r²SCAN single point with optical matrix elements, in VASP, 6 runs (208 atoms): 2,275 to 8,547 s each on 32 vCPUs (AMD EPYC, Intel Xeon).", "PBEsol single point with optical matrix elements, in VASP, 6 runs (208 atoms): 2,152 to 5,041 s each on 32 vCPUs (AMD EPYC, Intel Xeon).", "LDA single point with optical matrix elements, in VASP, 6 runs (208 atoms): 2,284 to 5,623 s each on 32 vCPUs (AMD EPYC, Intel Xeon)."]}